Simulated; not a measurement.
{"formula": "Ba2NF", "space_group": "Fd-3m", "property": "orbital make-up of the electronic states", "method": {"name": "r²SCAN, with Löwdin's projections of the states", "program": "our DFT code", "known_error": "In our tests on 61 crystals, our DFT code and VASP agreed within 0.05 eV on a centre and 1 point on a share nine times in ten, but another choice of orbitals often changes a share by 10 to 60% of itself, and typically moves a centre by 0.1 eV, or by 0.3 for an early metal's d and 0.7 for a metal's p."}, "notes": ["Our DFT code projects the states on free atoms' orbitals, made orthogonal by Löwdin's method, and our own script averages over energy, so counts and shares are approximate.", "A shell's centre is the mean energy of the middle 80% of its filled states, over all its element's atoms, and its marks are the means around their 10% and 90% points. Its count includes its share of the bonds, so a formally empty shell has one too.", "What a shell has below the lowest energy that is counted, as in the 2s bands of N, O and F, is left out, so its count can be short.", "Energies are from the valence-band top, and states are counted down to −12 eV, or −17 for Ba 5p. A shell may have gaps between its marks, so its centre is a mean and needn't be a level. Weight in a distant band can pull a mark far out, and the centre too.", "The shares of the highest filled and the lowest empty state are means over any states that are degenerate with them. Those within 0.3 eV can differ, since a flatter band nearby can outweigh that state.", "The rest of the states lies in shells that aren't named, such as most elements' outer s, or in no orbital, as between the atoms. Most metals' empty p shells aren't projected on, so their neighbours' counts and shares take in part of that weight.", "The empty d shell of Ba is projected on for the shares, and not for the counts.", "The d shell of Ba is wide enough to take in part of the neighbours' states, so its weight in the filled states can be too high.", "These states are calculated without spin–orbit coupling, which would split Ba 5p."], "values": {"filled_shells": {"Ba 5p": {"electrons_per_atom": 5.9, "centre_eV": -12.58, "lower_mark_eV": -13.7, "upper_mark_eV": -11.5}, "N 2p": {"electrons_per_atom": 4.8, "centre_eV": -0.44, "lower_mark_eV": -0.8, "upper_mark_eV": -0.2}, "F 2p": {"electrons_per_atom": 5.7, "centre_eV": -5.72, "lower_mark_eV": -5.8, "upper_mark_eV": -5.7}}, "shares_within_0.3_eV_of_the_valence_band_top_percent": {"N 2p": 72, "Ba 5d": 21, "F 2p": 1, "the rest": 7}, "shares_within_0.3_eV_of_the_conduction_band_bottom_percent": {"Ba 5d": 97, "N 2p": 1, "the rest": 2}, "shares_of_the_highest_filled_state_percent": {"N 2p": 75, "Ba 5d": 17, "F 2p": 2, "the rest": 6}, "shares_of_the_lowest_empty_state_percent": {"Ba 5d": 96, "the rest": 4}}, "structure": {"origin_choice": 2, "cell": {"a": 11.356}, "sites": [["Ba", "32e", 0.2427, 0.2427, 0.2427], ["N", "16c", 0, 0, 0], ["F", "16d", 0.5, 0.5, 0.5]], "relaxed_in": "r²SCAN", "starting_structure": "a calculated one from the Open Quantum Materials Database"}, "ground_state": {"method": "r²SCAN", "program": "our DFT code", "energy_above_hull_meV_per_atom": 0, "magnetic_order": "none"}, "notes_on_the_results": {"notes": ["The highest energy at which Ba 5p holds most of the states is −12.11 eV, and the next band begins 1.55 eV above that.", "The remaining notes are on the crystal's structure and ground state.", "At its size, the gap in r²SCAN is typically 20 to 40% too narrow, by our tests, and can be under half the real one."]}, "run_times": {"this_property": ["Our DFT code, r²SCAN single point with density of states, 2 runs (16 atoms, 4×4×4 k-mesh, 9×9×9 k-mesh for the density of states): 10 to 14 s each on 16 vCPUs (AMD EPYC).", "Of these, the runs added for the analysis of the shells (methods run: r²SCAN) used 2.7 vCPU-minutes.", "Of these, the runs added for the analysis of the band edges (methods run: r²SCAN) used 3.7 vCPU-minutes.", "A calculation may also rest on runs that weren't added for it."]}}